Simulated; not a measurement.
{"formula": "Ba2WS5", "space_group": "I4mm", "property": "effective masses", "method": {"name": "r²SCAN+rVV10 without spin–orbit coupling or phonons, as the bare bands' conductivity masses, averaged over each edge's carriers at 300 K", "program": "The DFT code and BoltzTraP2 26.3.1"}, "notes": ["A carrier's mass is the harmonic mean over directions.", "The distance to the next band is the least at one k-point, among the states within 0.1 eV of the edge.", "Coordinates of k are in the reciprocal axes of the conventional cell."], "caution": "Some of these results are doubtful; see the notes after them.", "values": {"electron_mass_mₑ": 0.88, "electron_masses_by_direction_mₑ": {"in the ab plane": 0.65, "along c": 2.9}, "electron_density_of_states_mass_mₑ": 1.0, "effective_density_of_conduction_states_at_300_K_per_cm3": 2.6e+19, "conduction_bottom_at": "zone-boundary point k = (0, 0, 1)", "distance_to_the_next_conduction_band_eV": 1.28, "hole_mass_mₑ": 0.83, "hole_masses_by_direction_mₑ": {"in the ab plane": 0.61, "along c": 3.4}, "hole_density_of_states_mass_mₑ": 0.98, "effective_density_of_valence_states_at_300_K_per_cm3": 2.4e+19, "valence_top_at": "Γ", "distance_to_the_next_valence_band_eV": 0.44}, "structure": {"cell": {"a": 7.129, "c": 8.515}, "sites": [["Ba", "4b", 0, 0.5, 0], ["W", "2a", 0, 0, 0.1951], ["S", "2a", 0, 0, 0.9451], ["S", "8c", 0.227, 0.227, 0.2582]], "relaxed_in": "r²SCAN+rVV10", "starting_structure": "a calculated one from the Alexandria database"}, "ground_state": {"method": "r²SCAN+rVV10", "program": "dft", "energy_above_hull_meV_per_atom": 57, "magnetic_order": "none"}, "notes_on_the_results": {"notes": ["The gap of these bands, 0.65 eV, is well under HSE06's with spin–orbit coupling, 1.20, so their edges may be other states than the real ones, or have other shapes.", "The remaining notes are on the crystal's structure and ground state.", "At its size, the gap in r²SCAN+rVV10 is typically 20 to 40% too narrow, by our tests, and can be under half the real one."], "on_the_method": {"known_error": "These bands' gap is far from HSE06's, which our tests don't cover, and a light band's mass can then be off by a factor of two or more."}}, "run_times": {"this_property": ["r²SCAN+rVV10 single point with band energies (8 atoms, 5×5×5 k-mesh, bands at 36 k-points): 14 s on 4 vCPUs (AMD EPYC).", "r²SCAN+rVV10 single point with band energies, 4 runs (8 atoms, 5×5×5 k-mesh): from 10 s (bands at 126 k-points) to 13 s (bands at 320 k-points) on 16 vCPUs (AMD EPYC), summing to 44 s.", "BoltzTraP2, band interpolation and Boltzmann transport (8 atoms, 2 bands, 324 irreducible k-points): 3 s on 4 vCPUs (AMD EPYC).", "Together these used 13 vCPU-minutes."]}}